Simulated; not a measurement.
{"formula": "Fe2Co3Ni2", "space_group": "C2/m", "property": "surface energy and work function", "of": {"face": "(1 0 0)", "termination": "Fe, with Co at 0.56 Å beneath it as cut"}, "method": {"name": "r²SCAN on a slab", "program": "dft", "known_error": "In our r²SCAN tests on four faces of Fe and Ni, work functions were 0.25 to 1.0 eV too low, and Fe's mean surface energy matched measurement; other magnets' are untested."}, "notes": ["The slab was started in the crystal's magnetic order, and no other was tried at the face.", "The surface stress is rough: in our test on one face of a metal, it went from 0.8 to 1.9 N/m with the mesh and the thickness.", "The moments are sizes, for each element's outermost atoms, however deep those lie. Each is within a sphere whose radius is about 0.4 of its atom's shortest bond, so a change in that bond at the face changes the value by that alone.", "The slab is bare and stoichiometric. A learned potential (PET-OMat) chose its cut and starting positions, from which r²SCAN relaxed it. A reconstruction may have been missed, and no other thickness was tried.", "The remaining notes are on the crystal's structure and ground state.", "r²SCAN puts the magnetic metals Cr, Fe and Co too low in energy beside many of their compounds, so one that has been made can seem unstable, most of all where that element is among its competing phases.", "r²SCAN can give a metal moments that are too large, or that the real one lacks, and can choose the wrong order."], "values": {"surface_energy_J_per_m2": 2.57, "work_function_eV": 4.09, "tensile_surface_stress_averaged_over_directions_N_per_m": 1.7, "outer_atoms_move_out_from_slab_middle_A": {"Fe": -0.16}, "moment_within_spheres_of_topmost_atoms_μB": {"Fe": 3.18, "Co": 2.04, "Ni": 0.78}, "their_moment_within_spheres_in_the_crystal_μB": {"Fe": 2.99, "Co": 1.93, "Ni": 0.77}}, "structure": {"cell": {"a": 7.797, "b": 3.615, "c": 5.546, "beta": 99.13}, "sites": [["Fe", "4i", 0.2922, 0, 0.8506], ["Co", "2a", 0, 0, 0], ["Co", "4i", 0.1354, 0, 0.426], ["Ni", "4i", 0.4228, 0, 0.2946]], "relaxed_in": "r²SCAN", "starting_structure": "a calculated one from the Alexandria database", "slab": {"atoms": 21, "thickness_A": 11.5, "surface_cell": {"a": 3.62, "b": 5.55, "gamma": 90.0}}}, "ground_state": {"method": "r²SCAN", "program": "dft", "energy_above_hull_meV_per_atom": 101, "magnetic_order": "ferromagnetic"}, "notes_on_the_results": {"notes": ["The cut breaks 20.0 Fe–Co (2.48 to 2.54 Å), 20.0 Fe–Ni (2.51 Å), 10.0 Co–Co (2.58 Å), 10.0 Co–Ni (2.46 Å) and 10.0 Fe–Fe (2.61 Å) bonds per nm², for the two new faces together."]}, "run_times": {"this_property": ["The learned potential PET-OMat, first guess at the structure, which DFT may not use (7 atoms): 11 s on 4 vCPUs (AMD EPYC).", "The learned potential PET-OMat, screening and relaxations of candidate slabs, 4 runs (at most 96 atoms): from 34 s (1 face) to 2.2 min (17 faces) on 16 vCPUs, summing to 4.0 min.", "r²SCAN relaxation in a fixed cell, 4 runs (spin-polarised, cell with vacuum): from 3.0 min (14 atoms, 100 k-points, 5 steps) to 47 min (42 atoms, 36 k-points, 5 steps) on 16 vCPUs, summing to 64 min.", "r²SCAN single point, 8 runs (spin-polarised): from 59 s (14 atoms, 225 k-points, cell with vacuum) to 12 min (42 atoms, 78 k-points, cell with vacuum) on 16 vCPUs, summing to 31 min.", "Together these used 26 vCPU-hours.", "These runs were for 4 cuts of its faces together."]}}